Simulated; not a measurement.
{"formula": "ZnTiF6", "space_group": "R-3", "property": "point defect", "of": {"defect": "Al on Zn's site"}, "method": {"name": "r²SCAN supercell at one k-point, searched from several starting structures in PBEsol, corrected for its size, and set against HSE06's band edges", "program": "VASP 6.6.1, with our DFT code for the band edges and the permittivity, and pydefect 0.10.1 for the correction"}, "notes": ["Charges from +1 to −1 were calculated, in a supercell of 64 atoms whose images lie 10.3 Å apart. There, at one mean-value k-point, away from Γ, VASP relaxed nine defect structures with PBEsol, and then, with r²SCAN, the best at each charge that the defect held. A relaxation stops, often at its first step in the second functional, once it is predicted to gain under 4 meV more in the first or 8 meV in the second, and that gain is counted. One that runs out of steps may have up to 50 meV left. The size correction (after Kumagai and Oba) uses a static permittivity of 8.3 to 9.2 by axis.", "Only the nearest neighbours are listed, so longer bonds may be left out.", "The remaining notes are on the crystal's structure and ground state.", "The gap of a halide in r²SCAN is typically 25 to 35% too narrow, by our tests."], "caution": "Some of these results are doubtful; see the notes after them.", "values": {"stable_charges": null, "transition_levels": null, "formation_energy_with_fermi_level_at_valence_band_top_eV": null, "formation_energy_with_fermi_level_in_mid_gap_eV": null}, "structure": {"cell": {"a": 5.147, "c": 13.513}, "sites": [["Zn", "3a", 0, 0, 0], ["Ti", "3b", 0, 0, 0.5], ["F", "18f", 0.0135, 0.4004, 0.2468]], "relaxed_in": "r²SCAN", "starting_structure": "a calculated one from the Materials Project"}, "ground_state": {"method": "r²SCAN", "program": "our DFT code", "energy_above_hull_meV_per_atom": 0, "magnetic_order": "none"}, "notes_on_the_results": {"notes": ["The band edges are HSE06's, by our DFT code, 6.5 eV apart. Aligned by the mean electrostatic potential, HSE06's valence-band top lies 1.31 eV below r²SCAN's, and its conduction-band bottom 0.67 eV above r²SCAN's, whose gap is 4.56 eV with the supercell's settings. Unless it is said below, a deep level stays put while those edges move, so its depth changes by that edge's shift.", "The defect's levels aren't settled, since at a charge of −1 a run didn't finish or didn't settle.", "The study goes on without counting those runs of the defect, so none of the numbers below is settled. That leaves no calculated state at a charge of −1, though one there may be stable. It may lie far lower, so any formation energy below may be far too high, and any charge beyond those that were calculated is a guess. As the Fermi level rises through the gap, the defect's charge goes from +1 to 0. (+1/0) lies 5.52 eV above the valence-band top and 1.02 eV below the conduction-band bottom. A missing state could only deepen the donor level.", "At a charge of +1, it has 6 F at 1.83 Å, where Zn had 6 F at 2.01 Å. At a charge of 0, with one unpaired electron and 96% of the atoms' spin on six Ti, it has 6 F at 1.82 Å, where Zn had 6 F at 2.01 Å.", "Formation energy, not settled: −1.92 eV with the Fermi level in mid-gap (−5.19 eV at the valence-band top and 0.33 eV at the conduction-band bottom), under the conditions of growth that favour the defect most, with chemical potentials, counted from the elements at 0 K, of −3.80 eV for Al and 0.00 eV for Zn, in equilibrium with solid AlF₃ from the Materials Project and solid TiF₃ from the Materials Project. Where the energy is below zero, the defect would form until it had moved the Fermi level.", "At a charge of 0 the defect can capture a hole from the valence-band top, which frees 5.52 eV. Its luminescence isn't settled, since its levels aren't, so these numbers are only for information. The atoms then move, by 0.7 amu^½ Å in mass-weighted distance, and give 0.50 eV to phonons, so the emission peaks at 5.02 eV. Of that relaxation, 0.42 eV is the correction for the cell's size, mostly for the ions' polarisation beyond it. The motion and its forces are only those within the cell. By the forces that set off that motion, the phonons' mean energy is 76 meV, and so the Huang–Rhys factor is 6.6. That makes the band 0.46 eV wide at half its height in the cold, and 0.48 eV at 300 K. The two states' parabolas cross 12.5 eV up, which is the classical barrier to capture without light. Any error in HSE06's gap passes into these energies.", "At a charge of −1 at least one starting structure didn't settle, or rearranged the whole cell, and is left out.", "The remaining notes are on the crystal's structure and ground state.", "An estimate puts this formula's other structure higher. It rests on a stored DFT result in ABINIT's r²SCAN, shifted by a fit to the scale of our DFT code's r²SCAN. Only the shift depends on a structure that a learned potential relaxed."], "on_the_method": {"known_error": "Twenty donors' levels were 0.15 eV from measured ones on average, but the seven deeper than 0.1 eV were 0.4 off and the worst 1.4; formation energies were 0.5 eV off for Schottky and Frenkel pairs, nearly all in halides, and a like calculation of neutral oxygen vacancies was 0.8 eV off."}}, "run_times": {"this_property": ["Our DFT code, r²SCAN single point (8 atoms, 98 k-points): 4 s on 4 vCPUs (AMD EPYC).", "Our DFT code, HSE06 single point (8 atoms, 4×4×4 k-mesh): 8 s on 16 vCPUs (AMD EPYC).", "Our DFT code, r²SCAN single point with band energies (8 atoms, 6×6×6 k-mesh, bands at 4 k-points): 6 s on 4 vCPUs (Intel Xeon).", "Our DFT code, r²SCAN DFPT Γ-point phonons, permittivity and Born charges with their ground state (8 atoms, 98 k-points, further k-points of its own for the field's response): 15 s on 16 vCPUs (AMD EPYC).", "pydefect, finite-size charge corrections, 9 runs: 2 to 3 s each on 4 vCPUs (AMD EPYC), summing to 21 s.", "Its runs, timed or not, include those on the perfect crystal, and any on an element, but not those behind its hull of competing phases."]}}